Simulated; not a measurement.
{"formula": "HoNiAl2", "space_group": "Cmcm", "property": "plasma frequency and Fermi velocity", "method": {"name": "r²SCAN", "program": "Our DFT code and BoltzTraP2 26.3.1", "known_error": "In our tests on 28 metals, its plasma frequencies missed the measured ones by 13% in the median and were mostly too high, most of all in the magnets Fe and FeSn, at 1.7 and 2.6 times the measured."}, "notes": ["BoltzTraP2 interpolated the bands from 672 irreducible k-points. The sums over the Fermi surface are at 300 K, without spin–orbit coupling. The plasma frequency is Drude's, unscreened. All electrons are taken to have one mean free path λ, which isn't calculated. Correlations that make electrons heavier are left out.", "The remaining notes are on the crystal's structure and ground state.", "Ho is calculated as trivalent, with its 4f electrons held in the core, so their moment and levels are left out. Its PAW file is pslibrary's, regenerated with an added f projector that was set by agreement with VASP."], "structure": {"cell": {"a": 4.022, "b": 10.138, "c": 6.823}, "sites": [["Ho", "4c", 0, 0.0605, 0.25], ["Ni", "4c", 0, 0.7844, 0.25], ["Al", "8f", 0, 0.3413, 0.0549]], "relaxed_in": "r²SCAN", "starting_structure": "a calculated one from the Materials Project"}, "values": {"plasma_frequency_eV": 3.98, "rms_fermi_velocity_1e5_m_per_s": 5.24, "resistivity_times_mean_free_path_1e-16_ohm_m2": 17.3, "lowest_plasma_frequency_eV": 3.14, "highest_plasma_frequency_eV": 4.83, "resistivity_times_mean_free_path_along_best_axis_1e-16_ohm_m2": 11.9, "resistivity_times_mean_free_path_along_worst_axis_1e-16_ohm_m2": 25.9}, "ground_state": {"method": "r²SCAN", "program": "our DFT code", "energy_above_hull_meV_per_atom": 0, "magnetic_order_without_4f_moments": "none"}, "notes_on_the_results": {"notes": ["The plasma frequency is 4.83 eV along a, 3.78 along b and 3.14 along c, with a root mean square of 3.98.", "The resistivity times λ is 11.9 × 10⁻¹⁶ Ω m² along a, 19.7 along b and 25.9 along c, with a harmonic mean of 17.3."]}, "run_times": {"this_property": ["Our DFT code, r²SCAN single point with band energies (8 atoms, 320 k-points, bands at 102 k-points): 13 s on 4 vCPUs (AMD EPYC).", "Our DFT code, r²SCAN single point with band energies, 4 runs (8 atoms, 320 k-points): from 10 s (bands at 320 k-points) to 12 s (bands at 672 k-points) on 16 vCPUs, summing to 46 s.", "BoltzTraP2, band interpolation and Boltzmann transport, 3 runs (8 atoms, 4 bands): from 4 s (102 irreducible k-points) to 6 s (672 irreducible k-points) on 4 vCPUs (Intel Xeon), summing to 15 s.", "Together these used 14 vCPU-minutes."]}}